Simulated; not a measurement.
{"material": "amorphous Na₂Si₂O₅", "defect": "V in place of Si", "method": "These results are calculated by density functional theory, in the hybrid HSE06 unless a key names another functional. The film is modelled by 6 periodic cells, with no surface, which were chosen from 8 for a low energy, a wide gap and few dangling bonds. First the learned potential PET-MAD-S 1.6 quenched them from the melt at about 70 K/ps, with springs to keep hot anions from pairing. r²SCAN then aged each by keeping whichever of over 100 local disturbances lowered it, and r²SCAN+rVV10 relaxed it to zero stress. Plain r²SCAN then relaxed its atoms once more. Each site is a random Si atom of a cell. The film only relaxes about the defect, and isn't melted or annealed with it, so an impurity that was there during growth may be bonded otherwise. Our plane-wave PAW DFT code relaxed each charge at fixed volume and spin, first in r²SCAN (500 eV) from distorted starts and from the neighbouring charges' structures, and then in HSE06 (450 eV) from the best of those, at the k-point (¼, ¼, ¼), with Γ too for the band edges. Spin–orbit coupling and zero-point motion are left out. Charged cells have Kumagai and Oba's correction, and vertical levels that of Gake et al., both in our own code, with the film's dielectric constants from perturbation theory in r²SCAN, at Γ in one to three of its cells.", "known_error": "In our tests, mostly on vacancies, H and main-group guests in oxides and nitrides, a site's thermodynamic level in HSE06 moved by 0.05 eV in VASP at the same structures (root mean square), by 0.2 in a cell four times as large, and by 0.2 with 60% more starts, which moved a mean of six sites by 0.1. Most hardly moved, and a few by 1 eV or more. Those starts moved HSE06's vertical levels by 0.4 eV, and formation energies in both HSE06 and r²SCAN by 0.2, apart from two sites in Si₃N₄. Where we compared them, HSE06's gaps of such cells lay from about 1.5 eV under measured ones (SiO₂ and AlN) to about 1 over (Nb₂O₅), so whether a level near an edge is in a real film's gap isn't settled.", "check_against_measurements": "In HSE06, eleven vertical levels in amorphous oxides were 0.9 eV from measured absorption, photoemission and detrapping energies (root mean square), which misses our bar of 0.6, though an absorption also has the attraction that these leave out. The error in a change was 1.2 eV, against 2.1 for predicting none. HSE06's thermodynamic levels in two silicate glasses failed against redox potentials in melts: under 80% of pairs were in order, and changes were worse than predicting none. A melt compensates each charge and these cells don't, and the errors follow the defect's charge, by about 1 eV for each unit.", "warnings": ["Some of these results are doubtful; see the notes after them."], "definitions": "A level is the Fermi level at which two relaxed charges are equal in energy, whatever barrier lies between them. A vertical level keeps the atoms of its first charge, and has no attraction between electron and hole. Each method's edges are its own highest filled and lowest empty levels of the same cell with nothing added. They can be tail states, and they and the film's own traps can lie on the miscoordinated atoms that a fast quench leaves. U is the level at which a charge gains an electron less that at which it loses one. It is given only at sites where every carrier is on or beside the defect, and the spin on the V changes in both steps with no bond between anions made or broken, so its mean needn't be the difference of the mean levels. A carrier counts as spread if under about half of it lies in a sphere of 15 atoms' volume. So small a cell can't hold a shallow, hydrogen-like state. A state with no unpaired electron is spin-restricted. Each method has its own state of each charge, which is the lowest that it found, except that one with a spread carrier has to be 0.7 eV lower to count, and one with a carrier trapped elsewhere 0.5 eV. Charges that weren't tried can be lower, as the film itself can trap further carriers. A bond is any contact within 0.45 Å of the covalent radii's sum that no third atom bridges at over 80°. Formation energies have the Fermi level at the method's own valence edge, and exchange atoms with bcc V and Si. They leave out what the glass itself gained, where undoing the defect shows a gain. If the V held all the change, its formal valence would be the charge plus 4. An atom's spin or share is that in its Voronoi cell.", "charges_tried": ["+1", "0", "−1", "−2"], "site": "3 of 6", "place_angstrom": [3.87, 9.5, 5.99], "bonds_of_the_Si_that_was_there_in_r2scan": "O at 1.56, O at 1.64, O at 1.66, O at 1.66 Å", "the_host_cells_atoms_by_number_of_bonds_in_r2scan": {"Na": {"3": 1, "4": 9, "5": 6, "6": 5, "7": 1, "8": 1, "9": 1}, "O": {"2": 10, "3": 19, "4": 25, "5": 6}, "Si": {"4": 24}}, "structure_before_relaxing_made_from_the_r2scan_host": {"lattice_angstrom": [[11.726, -0.16, 0.045], [-0.163, 11.092, -0.391], [0.045, -0.4, 11.172]], "positions_angstrom": {"Na1": [10.15, 4.83, 6.68], "Na2": [8.24, 0.15, 3.08], "Na3": [-0.82, 2.87, 1.27], "Na4": [-0.97, 7.57, 6.07], "Na5": [9.3, 8.78, 8.56], "Na6": [8.58, 0.41, 10.31], "Na7": [4.86, 5.39, 2.1], "Na8": [0.09, 10.56, 0.36], "Na9": [3.92, 6.71, 7.91], "Na10": [9.65, 7.17, 12.12], "Na11": [5.98, 3.39, 4.16], "Na12": [5.21, 6.43, 5.03], "Na13": [2.58, 1.23, 10.83], "Na14": [5.59, 0.18, 4.48], "Na15": [7.4, 6.93, 7.27], "Na16": [3.8, 1.44, 6.95], "Na17": [7.78, 3.79, 1.48], "Na18": [0.71, 7.32, 8.41], "Na19": [12.5, 6.85, 0.68], "Na20": [11.96, -0.73, 5.98], "Na21": [5.41, 3.31, 10.87], "Na22": [2.1, 4.56, 1.48], "Na23": [8.47, 8.95, 5.21], "Na24": [2.21, 6.66, 4.6], "O25": [7.01, 9.41, 3.66], "O26": [5.62, 5.45, 7.0], "O27": [8.66, 6.6, 5.33], "O28": [2.68, 8.2, 8.91], "O29": [9.41, 6.09, 2.73], "O30": [-0.09, 5.04, 1.77], "O31": [2.33, 4.81, 8.26], "O32": [7.66, 0.63, 6.58], "O33": [2.31, 3.87, 5.8], "O34": [1.32, 10.49, 9.25], "O35": [4.25, 2.28, 4.95], "O36": [1.06, 1.59, 1.37], "O37": [9.23, 2.23, 3.08], "O38": [3.63, 1.3, 1.81], "O39": [6.4, 5.52, 0.56], "O40": [11.42, 8.59, 1.84], "O41": [8.61, 5.99, 10.5], "O42": [9.08, 2.75, 5.77], "O43": [11.89, 0.58, 7.87], "O44": [6.93, 8.44, 1.16], "O45": [0.28, 3.39, 7.26], "O46": [11.39, 2.34, 9.7], "O47": [9.06, 2.06, 8.34], "O48": [10.44, 9.05, 4.36], "O49": [6.94, 6.73, 3.29], "O50": [5.42, -0.73, 6.68], "O51": [6.39, 7.1, 9.88], "O52": [2.86, 9.48, 2.0], "O53": [6.84, 3.04, 7.09], "O54": [2.18, 2.24, 8.64], "O55": [1.68, 11.49, 3.22], "O56": [2.81, 10.18, 7.06], "O57": [7.53, 9.27, 7.27], "O58": [6.76, 4.55, 9.2], "O59": [7.96, 4.38, 4.0], "O60": [6.25, 9.66, 10.38], "O61": [9.5, 6.65, 8.04], "O62": [3.17, 3.64, 10.63], "O63": [11.1, 6.6, 10.21], "O64": [3.5, 10.16, 4.53], "O65": [10.55, 4.31, 4.26], "O66": [5.51, 1.45, 0.01], "O67": [4.56, 3.35, 8.37], "O68": [9.98, 4.37, 9.04], "O69": [4.86, 7.98, 2.77], "O70": [6.45, 0.27, 8.87], "O71": [5.53, 3.2, 1.93], "O72": [3.87, 10.59, 9.39], "O73": [10.42, 10.46, 9.63], "O74": [9.05, 2.94, -0.22], "O75": [0.68, 5.94, 6.52], "O76": [1.26, 9.01, 4.04], "O77": [6.19, 0.64, 2.47], "O78": [4.46, 8.02, 11.42], "O79": [2.25, 3.01, 3.31], "O80": [2.79, 6.78, 1.67], "O81": [11.68, 6.72, 3.8], "O82": [3.93, 7.94, 5.98], "O83": [11.41, 9.1, 7.52], "O84": [3.99, 4.86, 4.08], "Si85": [10.92, 5.45, 3.09], "Si86": [0.56, 2.22, 8.33], "Si87": [9.88, 5.96, 9.43], "Si88": [9.82, 2.87, 9.6], "Si89": [5.56, -0.18, 10.17], "Si90": [2.17, 1.59, 2.51], "Si91": [5.25, 1.65, 1.7], "Si92": [3.29, 3.5, 4.53], "Si93": [6.84, -0.52, 7.46], "Si94": [3.07, 3.6, 9.07], "Si95": [11.5, 8.36, 3.41], "Si96": [1.38, 4.58, 6.89], "Si97": [5.92, 4.17, 7.85], "Si98": [3.66, 8.09, 1.65], "Si99": [2.34, 10.04, 3.41], "Si100": [9.24, 3.3, 4.21], "Si101": [11.56, 10.34, 8.52], "Si102": [8.27, 6.02, 3.92], "Si103": [8.17, 2.13, 6.98], "Si104": [7.04, 5.65, 10.39], "Si105": [2.66, 9.73, 8.66], "Si106": [6.0, 8.19, 11.02], "Si107": [6.48, 8.24, 2.76], "V108": [3.87, 9.5, 5.99]}}, "gap_in_hse06_ev": 5.13, "gap_in_r2scan_ev": 4.05, "levels": [{"charges": "+1/0", "above_valence_edge_in_hse06_ev": 1.42, "below_conduction_edge_in_hse06_ev": 3.71, "above_valence_edge_in_r2scan_ev": 0.96}, {"charges": "0/−1", "above_valence_edge_in_hse06_ev": 3.4, "below_conduction_edge_in_hse06_ev": 1.73, "above_valence_edge_in_r2scan_ev": 2.88}, {"charges": "−1/−2", "above_valence_edge_in_hse06_ev": 5.64, "below_conduction_edge_in_hse06_ev": -0.51, "above_valence_edge_in_r2scan_ev": 4.67, "notes_on_hse06": ["Here it lies above the conduction edge, so charge −2 is at best metastable."]}], "vertical_levels": [{"from_charge": "+1", "to_charge": "0", "above_valence_edge_in_hse06_ev": 3.21, "below_conduction_edge_in_hse06_ev": 1.92}, {"from_charge": "0", "to_charge": "+1", "above_valence_edge_in_hse06_ev": -0.43, "below_conduction_edge_in_hse06_ev": 5.56, "notes_on_hse06": ["Here it lies within the valence band."]}, {"from_charge": "0", "to_charge": "−1", "above_valence_edge_in_hse06_ev": 5.03, "below_conduction_edge_in_hse06_ev": 0.1}, {"from_charge": "−1", "to_charge": "0", "above_valence_edge_in_hse06_ev": 1.87, "below_conduction_edge_in_hse06_ev": 3.25}, {"from_charge": "−2", "to_charge": "−1", "above_valence_edge_in_hse06_ev": 4.12, "below_conduction_edge_in_hse06_ev": 1.01}], "u_by_charge_in_hse06_ev": {"0": 1.98, "−1": 2.24}, "gained_by_the_glass_itself_in_hse06_ev": 0.01, "states_in_hse06": [{"charge": "+1", "unpaired_electrons": 0, "lowest_of_the_charges_tried_at_fermi_levels": "below 1.42 eV", "formation_energy_in_r2scan_ev": 0.51, "correction_included_in_hse06_ev": 0.36, "bonds_of_the_added_V": "O at 1.59, O at 1.72, O at 1.73, O at 1.74 Å", "other_minima": [{"uncorrected_energy_over_this_in_hse06_ev": 0.21, "unpaired_electrons": 0}], "unpaired_electrons_tried_in_either_method": [0], "starts": {"HSE06": 2, "r²SCAN": 7}, "largest_force_ev_per_angstrom": 0.039, "relaxed_positions_of_atoms_that_moved_over_0.15_angstrom": {"Na9": [4.12, 6.69, 8.31], "Na16": [3.78, 1.66, 6.93], "Na20": [11.79, -0.6, 5.93], "Na22": [1.99, 4.51, 1.37], "Na24": [2.03, 6.34, 4.17], "O32": [7.82, 0.65, 6.68], "O33": [2.41, 3.7, 5.87], "O41": [8.59, 6.14, 10.41], "O50": [5.52, -0.54, 6.69], "O52": [2.74, 9.41, 1.91], "O64": [3.48, 10.03, 4.38], "O75": [0.84, 5.91, 6.38], "O78": [4.36, 7.87, 11.42], "O80": [2.68, 6.71, 1.76], "O81": [11.53, 6.79, 3.74], "O82": [4.17, 8.03, 6.19], "Si99": [2.23, 10.0, 3.31]}}, {"charge": "0", "unpaired_electrons": 1, "carriers": "on or beside the defect", "lowest_of_the_charges_tried_at_fermi_levels": "above 1.42 eV and below 3.40 eV", "formation_energy_in_r2scan_ev": 1.47, "bonds_of_the_added_V": "O at 1.64, O at 1.89, O at 1.89, O at 1.91, O at 2.25 Å", "atoms_with_most_spin": [{"atom": "V108", "spin": 0.99}], "unpaired_electrons_tried_in_either_method": [1], "starts": {"HSE06": 1, "r²SCAN": 10}, "largest_force_ev_per_angstrom": 0.031, "relaxed_positions_of_atoms_that_moved_over_0.15_angstrom": {"Na11": [5.92, 3.17, 4.18], "Na12": [5.24, 6.29, 4.98], "Na14": [5.72, -0.27, 4.56], "Na16": [3.96, 1.37, 6.98], "Na18": [0.81, 7.46, 8.48], "Na19": [12.36, 6.83, 0.78], "Na20": [12.12, -0.74, 6.09], "Na24": [2.23, 6.53, 4.23], "O25": [7.12, 9.29, 3.49], "O28": [3.2, 8.59, 8.28], "O33": [2.11, 4.39, 5.55], "O34": [1.33, 10.38, 9.36], "O35": [4.07, 2.52, 5.2], "O44": [6.81, 8.35, 1.03], "O45": [0.39, 3.31, 7.17], "O49": [6.89, 6.64, 3.19], "O50": [5.47, -0.86, 6.83], "O51": [6.28, 6.98, 9.79], "O56": [2.53, 10.58, 6.97], "O60": [5.97, 9.52, 10.28], "O66": [5.65, 1.35, 0.15], "O72": [3.84, 10.96, 9.31], "O75": [0.44, 5.98, 6.84], "O77": [6.13, 0.76, 2.74], "O78": [4.31, 7.79, 11.35], "O80": [2.66, 6.79, 1.78], "O82": [3.68, 7.68, 5.81], "O84": [3.99, 4.89, 3.91], "Si92": [3.19, 3.66, 4.53], "Si105": [2.69, 10.07, 8.51], "Si106": [5.84, 8.05, 10.92], "V108": [3.69, 9.27, 6.19]}}, {"charge": "−1", "unpaired_electrons": 2, "carriers": "on or beside the defect", "lowest_of_the_charges_tried_at_fermi_levels": "above 3.40 eV", "formation_energy_in_r2scan_ev": 4.35, "correction_included_in_hse06_ev": 0.23, "bonds_of_the_added_V": "O at 1.71, O at 1.93, O at 1.94, O at 1.99 Å", "atoms_with_most_spin": [{"atom": "V108", "spin": 1.85}], "unpaired_electrons_tried_in_either_method": [0, 2], "starts": {"HSE06": 1, "r²SCAN": 20}, "largest_force_ev_per_angstrom": 0.015, "relaxed_positions_of_atoms_that_moved_over_0.15_angstrom": {"Na1": [9.93, 4.93, 6.72], "Na4": [-1.03, 7.6, 6.24], "Na8": [0.1, 10.65, 0.52], "Na11": [5.87, 3.25, 4.2], "Na12": [5.25, 6.28, 5.04], "Na14": [5.75, -0.17, 4.49], "Na16": [3.89, 1.19, 6.97], "Na18": [0.76, 7.35, 8.56], "Na19": [12.43, 6.95, 0.8], "Na20": [12.33, -0.95, 6.25], "Na22": [2.01, 4.52, 1.35], "Na24": [2.32, 6.57, 4.27], "O25": [7.15, 9.32, 3.54], "O31": [2.37, 4.72, 8.11], "O32": [7.8, 0.61, 6.65], "O33": [2.04, 4.42, 5.48], "O34": [1.31, 10.43, 9.44], "O35": [4.0, 2.5, 5.26], "O36": [1.11, 1.78, 1.27], "O40": [11.27, 8.66, 1.96], "O41": [8.63, 5.87, 10.6], "O45": [0.41, 3.22, 7.12], "O48": [10.55, 9.06, 4.59], "O52": [2.8, 9.43, 1.82], "O55": [1.57, 11.46, 2.99], "O56": [2.56, 10.27, 7.11], "O61": [9.34, 6.7, 8.17], "O64": [3.54, 10.28, 4.28], "O73": [10.4, 10.49, 9.79], "O75": [0.34, 5.89, 6.87], "O78": [4.46, 7.83, 11.35], "O82": [3.72, 7.6, 5.83], "O83": [11.38, 9.04, 7.75], "Si92": [3.17, 3.64, 4.55], "Si99": [2.35, 10.07, 3.25], "Si101": [11.55, 10.3, 8.69], "V108": [3.75, 9.3, 5.92]}}, {"charge": "−2", "unpaired_electrons": 3, "carriers": "on or beside the defect", "formation_energy_in_r2scan_ev": 9.02, "correction_included_in_hse06_ev": 1.03, "bonds_of_the_added_V": "O at 1.73, O at 2.06, O at 2.07, O at 2.14 Å", "atoms_with_most_spin": [{"atom": "V108", "spin": 2.5}], "other_minima": [{"uncorrected_energy_over_this_in_hse06_ev": 0.69, "unpaired_electrons": 1}], "unpaired_electrons_tried_in_either_method": [1, 3], "starts": {"HSE06": 2, "r²SCAN": 16}, "largest_force_ev_per_angstrom": 0.022, "relaxed_positions_of_atoms_that_moved_over_0.15_angstrom": {"Na1": [9.86, 4.94, 6.73], "Na4": [-1.04, 7.59, 6.23], "Na6": [8.64, 0.53, 10.21], "Na8": [0.07, 10.66, 0.5], "Na10": [9.51, 7.24, 12.16], "Na11": [5.82, 3.2, 4.24], "Na12": [5.12, 6.29, 5.06], "Na14": [5.65, -0.44, 4.45], "Na15": [7.23, 7.06, 7.3], "Na16": [3.77, 0.97, 6.67], "Na19": [12.41, 7.02, 0.77], "Na20": [12.5, -1.09, 6.31], "Na22": [2.03, 4.57, 1.32], "Na24": [2.23, 6.58, 4.21], "O25": [7.24, 9.27, 3.48], "O31": [2.37, 4.69, 8.04], "O32": [7.88, 0.61, 6.69], "O33": [1.93, 4.45, 5.4], "O34": [1.31, 10.42, 9.46], "O35": [3.91, 2.58, 5.25], "O36": [1.08, 1.76, 1.23], "O39": [6.32, 5.42, 0.46], "O40": [11.19, 8.69, 1.95], "O41": [8.61, 5.86, 10.6], "O43": [11.9, 0.47, 7.98], "O44": [6.95, 8.27, 1.07], "O45": [0.41, 3.18, 7.08], "O47": [9.14, 2.2, 8.34], "O48": [10.54, 9.08, 4.61], "O50": [5.52, -0.52, 6.69], "O55": [1.54, 11.48, 2.97], "O56": [2.62, 10.21, 7.18], "O58": [6.86, 4.44, 9.15], "O61": [9.27, 6.69, 8.17], "O63": [11.0, 6.77, 10.27], "O64": [3.38, 10.37, 4.47], "O66": [5.62, 1.33, 0.11], "O68": [10.14, 4.46, 9.08], "O70": [6.57, 0.26, 8.98], "O75": [0.27, 5.86, 6.9], "O76": [1.27, 9.02, 3.88], "O77": [6.12, 0.68, 2.68], "O82": [3.43, 7.39, 5.87], "O83": [11.39, 9.01, 7.76], "O84": [3.96, 4.86, 3.89], "Si88": [9.95, 2.96, 9.59], "Si92": [3.09, 3.69, 4.5], "Si96": [1.21, 4.61, 6.82], "Si101": [11.57, 10.28, 8.69], "V108": [3.86, 9.06, 6.01]}}], "notes_on_the_results": {"warnings": ["HSE06 often shares a hole between two O in silica, as at five of our six sites of Al there, where spin resonance finds it on one."]}}